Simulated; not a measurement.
{"formula": "BaAu9In2", "space_group": "R-3m", "property": "electric field gradients and quadrupole couplings", "method": {"name": "r²SCAN", "program": "dft", "known_error": "These runs use's own PAW data, which differ from the ground state's."}, "notes": ["The gradients are for atoms at rest. Vzz is the tensor's principal value of largest size. A coupling is the size of eQVzz/h, for the isotope's tabulated quadrupole moment Q (Stone, IAEA, INDC(NDS)-0833, 2021). A site's number counts its element's sites in the structure's order.", "Spin–orbit coupling is left out, which can move the gradients at and beside Au and In. In our tests it moved some heavy elements' by next to nothing, and Bi's in Bi₂Se₃ by over half."], "caution": "Some of these results are doubtful; see the notes after them.", "structure": {"cell": {"a": 5.754, "c": 26.675}, "sites": [["Ba", "3a", 0, 0, 0], ["Au", "3b", 0, 0, 0.5], ["Au", "6c", 0, 0, 0.3338], ["Au", "18h", 0.1637, 0.8363, 0.2474], ["In", "6c", 0, 0, 0.1478]], "relaxed_in": "r²SCAN", "starting_structure": "a calculated one from the Alexandria database"}, "values": {"sites": {"Ba": {"Vzz_1e21_V_per_m2": 7.23, "asymmetry": 0.0, "isotope": "137Ba", "quadrupole_coupling_size_MHz": 41.2, "highest_NQR_line_MHz": 20.6}, "Au1": {"Vzz_1e21_V_per_m2": -25.0, "asymmetry": 0.0, "Vzz_axis": "along c", "isotope": "197Au", "quadrupole_coupling_size_MHz": 331, "highest_NQR_line_MHz": 165}, "Au2": {"Vzz_1e21_V_per_m2": -27.4, "asymmetry": 0.0, "Vzz_axis": "along c", "isotope": "197Au", "quadrupole_coupling_size_MHz": 362, "highest_NQR_line_MHz": 181}, "Au3": {"Vzz_1e21_V_per_m2": -20.2, "asymmetry": 0.68, "Vzz_axis": "at 39° to its shortest bond (to Au)", "isotope": "197Au", "quadrupole_coupling_size_MHz": 267, "highest_NQR_line_MHz": 143}, "In": {"Vzz_1e21_V_per_m2": -2.96, "asymmetry": 0.0, "isotope": "115In", "quadrupole_coupling_size_MHz": 55.3, "highest_NQR_line_MHz": 9.22}}}, "ground_state": {"method": "r²SCAN", "program": "dft", "energy_above_hull_meV_per_atom": 64, "magnetic_order": "none"}, "notes_on_the_results": {"notes": ["By Löwdin's projections in the DFT code, Au1's d orbitals hold 9.72 electrons, and dxy + dx²−y² − (dxz + dyz)/2 − dz² is +0.02, with z along the axis of Vzz; Au2's d orbitals hold 9.73 electrons, and dxy + dx²−y² − (dxz + dyz)/2 − dz² is +0.03, with z along the axis of Vzz; Au3's d orbitals hold 9.73 electrons, and dxy + dx²−y² − (dxz + dyz)/2 − dz² is +0.02, with z along the axis of Vzz. These counts move charge from anions to cations, so they compare only between sites with like neighbours, and to about 0.03 electron. A positive imbalance makes Vzz more positive, but uneven p orbitals, which aren't counted, often outweigh it.", "The gradient at Au1, Au2 and Au3 is less sure than the known error says. Those of linear gold(I) were 11 to 38% too small, and those of square-planar gold(III) up to 1.9 mm/s off, most of all where the measured one is near zero.", "At Ba and In, a coarser mesh of k-points may change the gradient by up to a quarter, or by 0.04 × 10²¹ V/m² where it is small."]}, "run_times": {"this_property": ["r²SCAN single point with electric field gradients (12 atoms, 864 k-points): 76 s on 4 vCPUs (Intel Xeon).", "r²SCAN single point with electric field gradients on a coarser k-mesh as a check (12 atoms, 392 k-points): 60 s on 4 vCPUs (Intel Xeon).", "r²SCAN single point (12 atoms, 392 k-points): 43 s on 4 vCPUs (Intel Xeon).", "Together these used 12 vCPU-minutes."]}}